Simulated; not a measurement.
{"formula": "SnGeO4", "space_group": "I4_1md", "property": "large polarons", "method": {"name": "r²SCAN, by Fröhlich's model and Feynman's solution of it, from the band masses, the Born charges and the vibrations at Γ", "program": "dft", "known_error": "In our tests on six simple semiconductors and halides, the electrons' coupling lay within 20% of the value that follows from measurements in five (listed by Devreese, arXiv:cond-mat/0004497) and was half of it in CuCl (whose measured phonon we took from memory), and holes, edges of d or f bands and compounds of Pb, Bi or Po weren't tested."}, "notes": ["Spin–orbit coupling is left out. Where an edge is made of the levels of Sn, other than s levels, it can change that carrier's mass severalfold, and the other values change with the mass.", "Masses are in electron masses, at the polar phonons' energy from each band edge, and α is the Fröhlich coupling. The model leaves out short-range forces, which can trap a carrier whatever its α.", "The remaining notes are on the crystal's structure and ground state.", "The gap of an oxide of Zn, Cd, In or tetravalent Sn in r²SCAN is often half the real one."], "structure": {"cell": {"a": 6.506, "c": 6.074}, "sites": [["Sn", "4a", 0, 0, 0], ["Ge", "4a", 0, 0, 0.497], ["O", "8b", 0, 0.1902, 0.2671], ["O", "8b", 0, 0.1944, 0.7327]], "relaxed_in": "r²SCAN", "starting_structure": "a calculated one from the Alexandria database"}, "values": {"electron_frohlich_coupling": 1.18, "electron_polaron_binding_meV": 87, "electron_polaron_mass_m_e": 0.29, "hole_frohlich_coupling": 2.92, "hole_polaron_binding_meV": 222, "hole_polaron_mass_m_e": 2.7, "mean_longitudinal_polar_phonon_meV": 73}, "ground_state": {"method": "r²SCAN", "program": "dft", "energy_above_hull_meV_per_atom": 50, "magnetic_order": "none"}, "notes_on_the_results": {"notes": ["ε∞ is 4.13 and ε₀ is 15.2, and 1/ε∞ − 1/ε₀, as a mean over directions, is 0.175. The longitudinal polar modes that screen most lie between 44 and 97 meV.", "Electrons, at Γ: the conductivity mass is 0.24, and α uses ⟨√m⟩² = 0.24. Summed over the polar modes, α is 1.18, and with a mean phonon of 73 meV the length √(ħ/2mω) is 14.9 Å. The polaron is bound by 87.4 meV, and its mass is 0.29.", "Holes, at Γ: the conductivity mass is 1.5, and α uses ⟨√m⟩² = 1.5. Summed over the polar modes, α is 2.92, and with a mean phonon of 73 meV the length √(ħ/2mω) is 6.0 Å. The polaron is bound by 222 meV, and its mass is 2.7."]}, "run_times": {"this_property": ["r²SCAN DFPT Γ-point phonons, permittivity and Born charges with their ground state (12 atoms, 5×5×5 k-mesh, further k-points of its own for the field's response): 35 s on 16 vCPUs (AMD EPYC).", "r²SCAN single point with band energies (12 atoms, 4×4×4 k-mesh, bands at 49 k-points): 9 s on 4 vCPUs (AMD EPYC).", "Together these used 9.9 vCPU-minutes."]}}